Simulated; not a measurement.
{"title": "A matched pair for the selective deposition of HfO₂: HfCp(NMe₂)₃, with EtOH as the inhibitor, on Ru(0001) and on HfO₂", "precursor": "HfCp(NMe₂)₃ [(cyclopentadienyl)tris(dimethylamido)hafnium]", "inhibitor": "EtOH [ethanol]", "co-reactant": "H₂O [water]", "series": ["Selective deposition: each precursor, after EtOH [ethanol], on two surfaces. The first is bare Ru(0001), and the second is amorphous HfO₂ with 6.7 OH per nm²", "Selective deposition: HfCp(NMe₂)₃ [(cyclopentadienyl)tris(dimethylamido)hafnium], after each inhibitor, on two surfaces. The first is bare Ru(0001), and the second is amorphous HfO₂ with 6.7 OH per nm²"], "method": "Plane-wave PAW DFT, on periodic slabs. Learned potentials quenched any glass and proposed the poses and paths, and r²SCAN+rVV10 refined the lowest, so it gives the structures, bond lengths and charges. The other functionals' energies are single points on those structures, with hybrids only where the slab has a gap. A lower pose or path may exist, and only a few sorts of first reaction were searched. On a layer those were up to three sorts at what is left of the surface, and one attack on the inhibitor.", "known_errors": "Such calculations failed our test of whether they predict a measured selectivity. A kinetic rule, which we fixed beforehand, turned their energies into a call of growth on one surface, on the other, or with no selectivity. It was right for 22 of 50 published cases (44%), where always saying “no selectivity” is right for 25. Of the 25 selective cases it got 6 and had 3 backwards, and it called 9 of the other 25 selective. Where all the functionals agreed it was right for 19 of 38. On 24 further cases it got 11, as does that same guess. This tests the slabs, the energies and that rule together, and says nothing of any one energy's accuracy. The simpler comparisons of rates that are given here weren't tested themselves, and neither they nor the methods' agreement should be read as a forecast of whether or where a film grows. Each surface is one small, ideal patch, which is taken to stay as it is. A rate is that of the most reactive site that was found, however scarce, so a face with few such sites can seem as reactive as one with many. Steps, grain boundaries, dirt, later reactions, the precursor's decomposition in the gas and the growth of nuclei are left out, so a ratio of first steps' rates isn't a film's selectivity. This method's transition states missed our check against measurements: r²SCAN+rVV10 put 18 of 19, mostly of small molecules on silicon and metals, lower against the gas than experiments do, and was off by 0.38 eV on average (76% of their mean size, or 3.7 decades in a rate at 250 °C), and rev-vdW-DF2 by 0.30 eV (59%). A second check judged r²SCAN+rVV10's mean errors by pass marks that we fixed beforehand. Its measurements are mostly of small molecules, and its desorptions mostly of weakly bound ones, near 200 K. The 55 free-energy barriers to desorption from metals were 22% off, mostly too high, which passes, but is no better than guessing one value for all (rev-vdW-DF2 was 30% off, mostly too low, and misses). Without Au and Ag r²SCAN+rVV10's error is 32%, which would miss. The 31 on bare oxides and graphite were 18% off, which passes (rev-vdW-DF2 was 29% off, and misses). The 20 prefactors of desorption were 1.5 decades off, mostly too high, which only just passes, but is no better than guessing one value for all. The 16 free-energy barriers to a first reaction on metals were 26% off, mostly too low, which misses (rev-vdW-DF2 was 26% off, mostly too low, and misses). The 14 free-energy barriers to a layer's decomposition on metals were 51% off, mostly too high, which misses, and is no better than guessing one value for all (rev-vdW-DF2 was 50% off, and misses). The worst was four times too high, in a perfect layer that left its fragments no free site, and 3 more layers gave no value. The 10 chances that a precursor reacts at a collision were 4.2 decades off, too high in 8, which misses, and is no better than guessing one value for all (rev-vdW-DF2 was 4.0 decades off, too high in 8, and misses). About half of those references are our estimates from the dose that saturates a face, whereas the calculation is for its best site. The 12 chances that H₂ or CH₄ reacts at a collision with a metal were 1.6 decades off, too high in 12, which passes (rev-vdW-DF2 was 1.0 decades off, too high in 10, and passes). The 43 full layers' densities were 27% off, which misses. On metals the outcome was right for 42 of 43 molecules that react on heating, and 18 of 27 that leave whole, which misses. Another 5 of its slowest cases hadn't ended. No rate was checked for a precursor of Mo, Ru or Hf, on a native oxide, or for any precursor on a layer.", "definitions": "Energies are electronic ones, in eV, with no zero-point term. A binding energy, a top and a reaction energy count from the surface and the molecule apart, and are negative where they lie lower. A reaction's top is its highest saddle, or what stands in for one, and its products may lie higher still. Its barrier is that top above the whole molecule's bound state, as it's given. No barrier was searched between that state and the gas or a path's start, so the desorption barrier is taken as the binding's size. A reaction's values are those of the site where its path was followed, and its product may lie lower at another. A table of the fastest reaction's rates takes each method's own fastest at each temperature. But on a layer each reaction's way in from the gas was followed too, and gives the top where it's the harder step. A layer's loss counts from the intact layer, with any co-reactant apart. It's that of one of the better-held molecules, so a weaker one may go sooner, and the last ones later. A method that has no value for it is given r²SCAN+rVV10's in the fates. Those and the uptakes are a freshly dosed layer's, before any co-reactant. A star marks what is bound to the surface, and ·H a molecule or ligand that has taken up a hydrogen.", "rates": {"about": "Rates are by transition-state theory, from each named method's energies on r²SCAN+rVV10's structures, with a value for each temperature. The spread is the range of the methods' logarithms. rev-vdW-DF2 and optB88-vdW are close kin, so their agreement shows little. Gases are ideal, with their translation, rigid rotation, symmetry number and spin. Calculated vibrations are r²SCAN+rVV10's harmonic ones, of the whole molecule and of the surface's light atoms that it engages. A small imaginary one counts as real, and any under 50 cm⁻¹ is raised to that. Estimated vibrations come from a rule of ours, which turns a gas's rigid motions into soft vibrations and is fitted to calculated ones, so their prefactors are only typical ones. On 919 calculated states, most of them outside that fit, it misses the free energy's thermal part by 12% on average (about 13-fold in a rate at 280 °C), and by far more with bulky ligands, so it's shifted to match a like calculated state where there is one. For a bulky precursor that is bonded or reacting on an insulator's layer, that shift instead comes from fits of ours to how tightly its structure is held, made on about 4,000 calculated states. With each face left out in turn, they miss those states' thermal part by 5% on average (about threefold in a rate at 250 °C). They're less sure in the most crowded states, and at a top that is no saddle. On a conductor's layer the same fits are used, and are less sure, since they were made on insulators. They're corrected there by half of their mean miss on the clean face, for that precursor or else for others. Every site is taken to cover 0.2 nm², to match the calculated one, to ignore its neighbours and to trap each molecule that strikes it while it's empty. Desorption follows from that by detailed balance. “At once” marks a constant over kT/h, about 10¹³ s⁻¹, where this theory fails and no spread is given. A reaction's rate is how fast an unreacted site is converted for good, if that were its only reaction. A product can fall back until its by-product leaves, or until a further step uses it up, which is assumed to take a second. Only the time that a site spends unreacted is counted, so a rate can exceed that step's. A layer's group that leaves as a molecule counts as lost only once it's in the gas. An H atom that splits off an arriving molecule on a metal is assumed not to return. The rate includes the wait for a molecule, so it can't exceed the collisions, and methods that all reach that limit may still differ on the barrier. Tunnelling, other conformers and a weakly bound molecule's free gliding are left out, so the spread isn't the whole error. These are single steps on an ideal face, and not rates of growth.", "celsius": [150, 250, 350], "pressures_Pa": {"precursor": 10, "inhibitor": 100, "co-reactant": 100}}, "surfaces": {"Ru(0001)": {"is": "bare Ru(0001)", "work_function_eV": {"r²SCAN+rVV10": 5.15}}, "HfO₂": {"is": "amorphous HfO₂ with 6.7 OH per nm²", "note": "This is one patch of 1.2 nm² of one glass, whose sites differ from each other and from other patches'.", "slab's_band_edges_from_the_vacuum_eV": {"r²SCAN+rVV10": {"highest_filled": -5.69, "lowest_empty": -1.4}, "HSE06-D3(BJ)": {"highest_filled": -6.39, "lowest_empty": -1.07}}}}, "precursor_on_the_clean_surfaces": {"HfO₂": {"cell": "1.19 nm², 105 atoms before the gas, 1×1 k-points and 540 eV", "doubts": ["Some of these results are doubtful; see the notes after them."], "whole_molecule": {"held_by": "1 bond between its Hf and the face's O, 1 bond between its N and the face's Hf and 1 hydrogen bond between its N and the face's H", "shortest_distances_Å": {"its Hf to the face's O": 2.12, "its N to the face's Hf": 2.43, "its N to the face's H": 1.7}, "its_most_stretched_bond": "Hf–N, by 14%", "bader_charge_of_the_bound_molecule_e": 0.07, "binding_energy_eV": {"r²SCAN+rVV10": -1.75, "rev-vdW-DF2": -1.42, "optB88-vdW": -1.76, "ωB97M-V": -1.88}, "vibrations": "calculated"}, "fastest_reaction_by_r²SCAN+rVV10_at_250_C": {"equation": "O–H* + HfCp(NMe₂)₃ → O–Hf(C₅H₅)(NMe₂)₂* + HNMe₂", "doubts": ["Some of these results are doubtful; see the notes after them."], "sort": "exchange of its NMe₂ with the face's O–H", "lengths_at_its_top_Å": {"O–H, parting": 1.12, "H–N, forming": 1.45, "Hf–O, forming": 2.11}, "reaction_energy_with_the_by_product_in_the_gas_eV": {"r²SCAN+rVV10": -1.68, "rev-vdW-DF2": -1.4, "optB88-vdW": -1.63, "HSE06-D3(BJ)": -1.87, "ωB97M-V": -1.83, "spread": "0.47 eV (28%)"}, "the_same_with_the_product_settled_to_a_lower_form_which_the_rates_do_not_use_eV": {"r²SCAN+rVV10": -1.89, "rev-vdW-DF2": -1.62, "optB88-vdW": -1.85, "HSE06-D3(BJ)": -2.09, "ωB97M-V": -2.02, "spread": "0.47 eV (25%)"}, "desorption_barrier_of_the_by_product_eV": {"r²SCAN+rVV10": 0.79, "rev-vdW-DF2": 0.63, "optB88-vdW": 0.79, "HSE06-D3(BJ)": 0.6, "ωB97M-V": 0.87, "spread": "0.27 eV (34%)"}, "vibrations": "calculated", "log10_prefactor_per_second_at_250_C": 12.5, "notes_on_the_results": {"doubts": ["Another proposed path, which might be lower, came to nothing in DFT."]}}, "other_reactions": [{"equation": "HfCp(NMe₂)₃ → Hf(C₅H₅)(NMe₂)₂* + NMe₂*", "doubts": ["Some of these results are doubtful; see the notes after them."], "notes_on_the_results": {"doubts": ["No barrier was found.", "At 250 °C its product mostly falls back.", "On its path the molecule comes near its periodic image, so the values include that contact.", "Its reaction energy is that of a lower form of the product, to which no way was calculated."]}}, {"equation": "O–H* + HfCp(NMe₂)₃ → O–Hf(NMe₂)₃* + CpH", "doubts": ["Some of these results are doubtful; see the notes after them."], "r²SCAN+rVV10": {"reaction_energy_with_the_by_product_in_the_gas_eV": -0.36, "the_same_with_the_product_settled_to_a_lower_form_which_the_rates_do_not_use_eV": -1.19}, "notes_on_the_results": {"doubts": ["On its path the molecule comes near its periodic image, so the values include that contact."]}}], "notes_on_the_results": {"doubts": ["The face has rearranged under the bound molecule, in that 1 of its Hf–O bonds parted. The binding includes that, and no barrier to it was searched for."]}}}, "inhibitor_on_the_clean_surfaces": {"Ru(0001)": {"cell": "1.01 nm², 64 atoms before the gas, 3×3 k-points and 540 eV", "whole_molecule": {"held_by": "1 bond between its O and the face's Ru", "shortest_distances_Å": {"its O to the face's Ru": 2.25}, "bader_charge_of_the_bound_molecule_e": 0.02, "binding_energy_eV": {"r²SCAN+rVV10": -1.01, "rev-vdW-DF2": -0.82, "optB88-vdW": -0.85, "spread": "0.19 eV (19%)"}, "vibrations": "calculated", "desorption": {"log10_prefactor_per_second_at_250_C": 16.4, "log10_rate_constant_per_second": {"r²SCAN+rVV10": [5.4, 7.5, 8.9], "rev-vdW-DF2": [7.6, 9.3], "optB88-vdW": [7.2, 9.0, 10.2]}}}, "fastest_reaction_by_r²SCAN+rVV10_at_250_C": {"equation": "EtOH → C₂H₅O* + H*, by C–H scission", "doubts": ["Some of these results are doubtful; see the notes after them."], "sort": "scission of one of its C–H bonds", "lengths_at_its_top_Å": {"C–H, parting": 1.52}, "bader_charge_of_the_gas's_atoms_at_its_end_e": -0.55, "reaction_energy_eV": {"r²SCAN+rVV10": -1.32, "rev-vdW-DF2": -1.01, "optB88-vdW": -0.89, "spread": "0.43 eV (33%)"}, "vibrations": "calculated", "log10_prefactor_per_second_at_250_C": 12.0, "notes_on_the_results": {"doubts": ["By r²SCAN+rVV10 at 250 °C its H could return within a second, so its rate holds only if that H is carried off."]}}, "other_reactions": [{"equation": "EtOH → OEt* + H*, by O–H scission", "r²SCAN+rVV10": {"reaction_energy_eV": -1.74}}]}, "HfO₂": {"cell": "1.19 nm², 105 atoms before the gas, 1×1 k-points and 540 eV", "whole_molecule": {"held_by": "1 bond between its O and the face's Hf and 1 hydrogen bond between its H and the face's O", "shortest_distances_Å": {"its O to the face's Hf": 2.28, "its H to the face's O": 1.73}, "its_most_stretched_bond": "O–H, by 4%", "bader_charge_of_the_bound_molecule_e": 0.01, "binding_energy_eV": {"r²SCAN+rVV10": -1.2, "rev-vdW-DF2": -1.04, "optB88-vdW": -1.2, "HSE06-D3(BJ)": -1.16, "ωB97M-V": -1.21, "spread": "0.17 eV (14%)"}, "vibrations": "calculated", "desorption": {"log10_prefactor_per_second_at_250_C": 17.5, "log10_rate_constant_per_second": {"r²SCAN+rVV10": [4.4, 7.0, 8.6], "rev-vdW-DF2": [6.4, 8.5, 10.0], "optB88-vdW": [4.5, 7.0, 8.7], "HSE06-D3(BJ)": [4.9, 7.3, 9.0], "ωB97M-V": [4.4, 6.9, 8.6], "spread": [2.0, 1.6, 1.4]}}}, "fastest_reaction_by_r²SCAN+rVV10_at_250_C": {"equation": "OH* + EtOH → OEt* + H₂O", "sort": "condensation of its O–H with the face's O–H group", "lengths_at_its_top_Å": {"O–H, parting": 1.18, "H–O, forming": 1.24, "Hf–O, forming": 2.22}, "reaction_energy_with_the_by_product_in_the_gas_eV": {"r²SCAN+rVV10": -0.07, "rev-vdW-DF2": -0.04, "optB88-vdW": -0.09, "HSE06-D3(BJ)": -0.12, "ωB97M-V": -0.05, "spread": "0.08 eV"}, "desorption_barrier_of_the_by_product_eV": {"r²SCAN+rVV10": 0.97, "rev-vdW-DF2": 0.82, "optB88-vdW": 0.91, "HSE06-D3(BJ)": 0.85, "ωB97M-V": 0.98, "spread": "0.16 eV (16%)"}, "vibrations": "calculated", "log10_prefactor_per_second_at_250_C": 13.0}, "other_reactions": [{"equation": "EtOH → OEt* + H*, by O–H scission", "r²SCAN+rVV10": {"reaction_energy_eV": -1.04}, "notes_on_the_results": {"doubts": ["At 250 °C its product mostly falls back."]}}]}}, "inhibitor_layers": {"Ru(0001)": {"form": "a layer of C₂H₅O from EtOH, held by O–Ru bonds (EtOH → C₂H₅O* + ½ H₂)", "molecules_in_the_cell": 9, "molecules_per_nm2": 5.7, "height_Å": 4.6, "bonds_to_the_face": {"O–Ru": {"for_each_molecule": 2.6, "mean_Å": 2.17}}, "share_of_the_face_hidden_from_above": 0.93, "widest_opening_from_above_Å": 1.1, "widest_opening_with_one_missing_Å": 1.6, "energy_of_adding_the_first_eV": {"r²SCAN+rVV10": -1.15, "rev-vdW-DF2": -1.01, "optB88-vdW": -1.08, "spread": "0.14 eV (12%)"}, "loss_by_heat": {"equation": "C₂H₅O* → C₂H₄O + H*", "doubts": ["Some of these results are doubtful; see the notes after them."], "note": "In r²SCAN+rVV10 its top is crossed far faster than this, and the rate is set by the escape of what leaves.", "reaction_energy_with_the_by_product_adsorbed_eV": {"r²SCAN+rVV10": -0.02, "rev-vdW-DF2": -0.02, "optB88-vdW": 0.07, "spread": "0.09 eV"}, "reaction_energy_with_the_by_product_in_the_gas_eV": {"r²SCAN+rVV10": 1.34, "rev-vdW-DF2": 1.13, "optB88-vdW": 1.29, "spread": "0.21 eV (16%)"}, "vibrations": "calculated", "log10_rate_per_molecule_per_second": {"r²SCAN+rVV10": [3.2, 6.1, 8.0], "rev-vdW-DF2": [5.7, 8.0, 9.2], "optB88-vdW": [4.8, 7.2, 8.6], "spread": [2.5, 1.9, 1.2]}, "notes_on_the_results": {"doubts": ["The layer is crowded, in that its weakest molecule gains 0.6 eV less than a lone one in r²SCAN+rVV10. Any one molecule's loss can relieve that, so a fast loss may only thin the layer."]}}, "loss_by_H₂O": {"equation": "C₂H₅O* + H₂O → EtOH + OH*", "doubts": ["Some of these results are doubtful; see the notes after them."], "note": "In r²SCAN+rVV10 its top is crossed far faster than this, and the rate is set by the escape of what leaves.", "reaction_energy_with_the_by_product_adsorbed_eV": {"r²SCAN+rVV10": -0.52, "rev-vdW-DF2": -0.3, "optB88-vdW": -0.34, "spread": "0.22 eV (42%)"}, "reaction_energy_with_the_by_product_in_the_gas_eV": {"r²SCAN+rVV10": 0.42, "rev-vdW-DF2": 0.35, "optB88-vdW": 0.4, "spread": "0.07 eV (17%)"}, "vibrations": "calculated", "log10_rate_per_molecule_per_second": {"r²SCAN+rVV10": [1.8, 2.8, 3.4], "rev-vdW-DF2": [2.7, 3.3, 3.3], "optB88-vdW": [2.1, 3.0, 3.3], "spread": [0.9, 0.5, 0.1]}, "notes_on_the_results": {"doubts": ["This is of H₂O's binding. The face has rearranged under the bound molecule, in that 2 of its Ru–O bonds parted. The binding includes that, and no barrier to it was searched for.", "The layer is crowded, in that its weakest molecule gains 0.6 eV less than a lone one in r²SCAN+rVV10. Any one molecule's loss can relieve that, so a fast loss may only thin the layer."]}}}, "HfO₂": {"form": "a layer of C₂H₅O from EtOH, held by O–Hf bonds, in place of some of the face's OH (EtOH + OH* → C₂H₅O* + H₂O)", "molecules_in_the_cell": 7, "molecules_per_nm2": 5.9, "height_Å": 2.4, "bonds_to_the_face": {"O–Hf": {"for_each_molecule": 1.7, "mean_Å": 2.14}}, "share_of_the_face_hidden_from_above": 0.85, "widest_opening_from_above_Å": 3.0, "widest_opening_with_one_missing_Å": 3.3, "face's_protons_left_in_the_cell": {"O–H": 1}, "energy_of_adding_the_first_eV": {"r²SCAN+rVV10": -0.16, "rev-vdW-DF2": -0.15, "optB88-vdW": -0.19, "HSE06-D3(BJ)": -0.18, "ωB97M-V": -0.16, "spread": "0.04 eV (25%)"}, "loss_by_heat": {"equation": "C₂H₅O* + H* → EtOH", "reaction_energy_with_the_by_product_in_the_gas_eV": {"r²SCAN+rVV10": 1.13, "rev-vdW-DF2": 0.88, "optB88-vdW": 1.02, "HSE06-D3(BJ)": 1.08, "ωB97M-V": 1.12, "spread": "0.25 eV (22%)"}, "vibrations": "calculated", "log10_rate_per_molecule_per_second": {"r²SCAN+rVV10": [5.6, 8.0, 9.4], "rev-vdW-DF2": [8.4, 9.7, 10.4], "optB88-vdW": [6.9, 8.9, 10.0], "HSE06-D3(BJ)": [6.2, 8.4, 9.5], "ωB97M-V": [5.7, 7.9, 9.1], "spread": [2.8, 1.8, 1.3]}, "notes_on_the_results": {"doubts": ["The step C₂H₅O* + H* → EtOH uses up a cell's 1 remaining acidic H, so by itself it can take at most 1 of its 7 molecules, and only thins the layer."]}}, "loss_by_H₂O": {"equation": "C₂H₅O* + H₂O → EtOH + OH*", "reaction_energy_with_the_by_product_in_the_gas_eV": {"r²SCAN+rVV10": 0.16, "rev-vdW-DF2": 0.16, "optB88-vdW": 0.26, "HSE06-D3(BJ)": 0.21, "ωB97M-V": 0.21, "spread": "0.10 eV (62%)"}, "vibrations": "calculated", "log10_rate_per_molecule_per_second": {"r²SCAN+rVV10": [3.8, 5.2, 5.0], "rev-vdW-DF2": [4.8, 4.5, 4.1], "optB88-vdW": [3.3, 4.5, 4.5], "HSE06-D3(BJ)": [4.3, 4.2, 3.9], "ωB97M-V": [3.2, 4.5]}}}}, "precursor_on_a_full_layer": {"Ru(0001)": {"note": "These take the layer as given, though r²SCAN+rVV10 doesn't show it to stay at 150 or 250 or 350 °C.", "cell": "1.57 nm², with 172 atoms in the slab and its layer, 2×2 k-points and a cutoff of 540 eV", "whole_molecule": {"held_by": "no bond or hydrogen bond, going by distances", "shortest_distances_Å": {"its H to an inhibitor's H": 2.23}, "height_of_its_Hf_above_the_undisturbed_layer's_highest_heavy_atom_Å": 3.6, "bader_charge_of_the_bound_molecule_e": 0.01, "binding_energy_eV": {"r²SCAN+rVV10": -0.64, "rev-vdW-DF2": -0.55, "optB88-vdW": -0.82, "spread": "0.27 eV (42%)"}, "vibrations": "estimated", "desorption": {"log10_rate_constant_per_second": {"r²SCAN+rVV10": [12.8, "at once", "at once"], "rev-vdW-DF2": ["at once", "at once", "at once"], "optB88-vdW": [10.7, 12.3, "at once"]}}}, "other_reactions": [{"equation": "HfCp(NMe₂)₃ → C₁₁H₂₂HfN₃* + H*, by C–H scission", "doubts": ["Some of these results are doubtful; see the notes after them."], "notes_on_the_results": {"doubts": ["Its saddle wasn't followed down to the reactants and the products.", "Its product has a HfC₁₁H₂₂N₃ with no bond to the face or the layer. Whether that would stay wasn't calculated.", "The search moved inhibitors by up to 2.1 Å across the face, and the energies include that. No barrier to those moves was calculated, so the layer may block more than this shows."]}}, {"equation": "HfCp(NMe₂)₃ → Hf(C₅H₅)(NMe₂)₂* + NMe₂*", "doubts": ["Some of these results are doubtful; see the notes after them."], "notes_on_the_results": {"doubts": ["Its saddle wasn't followed down to the reactants and the products.", "Its product is a neutral HfC₁₁H₂₂N₂O with no bond to the face or the layer, which could desorb. That wasn't calculated, so its rate isn't that of anything's staying, and leaves out any escape before that product falls back.", "The search moved inhibitors by up to 3.2 Å across the face, and the energies include that. No barrier to those moves was calculated, so the layer may block more than this shows.", "Other bonds changed too, or an inhibitor was pushed up, and the energies include that."]}}]}, "HfO₂": {"note": "These take the layer as given, though r²SCAN+rVV10 doesn't show it to stay at 150 or 250 or 350 °C.", "cell": "1.19 nm², with 147 atoms in the slab and its layer, 1×1 k-points and a cutoff of 540 eV", "not_searched": ["The clean face's reaction O–H* + HfCp(NMe₂)₃ → O–Hf(NMe₂)₃* + CpH wasn't searched here.", "The clean face's reaction HfCp(NMe₂)₃ → Hf(C₅H₅)(NMe₂)₂* + NMe₂* wasn't searched here."], "whole_molecule": {"held_by": "no bond or hydrogen bond, going by distances", "shortest_distances_Å": {"its H to an inhibitor's H": 2.26}, "height_of_its_Hf_above_the_undisturbed_layer's_highest_heavy_atom_Å": 1.6, "bader_charge_of_the_bound_molecule_e": 0.02, "binding_energy_eV": {"r²SCAN+rVV10": -0.78, "rev-vdW-DF2": -0.7, "optB88-vdW": -1.06, "HSE06-D3(BJ)": -0.85, "ωB97M-V": -0.9, "spread": "0.36 eV (46%)"}, "vibrations": "estimated", "desorption": {"log10_prefactor_per_second_at_250_C": 19.1, "log10_rate_constant_per_second": {"r²SCAN+rVV10": [11.2, 12.7, "at once"], "rev-vdW-DF2": [12.1, "at once", "at once"], "optB88-vdW": [7.8, 10.0, 11.4], "HSE06-D3(BJ)": [10.3, 12.0, "at once"], "ωB97M-V": [9.8, 11.6, 12.8], "spread": [4.3, null, null]}}}, "fastest_reaction_by_r²SCAN+rVV10_at_250_C": {"doubts": ["Some of these results are doubtful; see the notes after them."], "sort": "exchange of its NMe₂ with the face's O–H", "lengths_at_its_top_Å": {"O–H, parting": 1.42, "Hf–O, forming": 3.02}, "reaction_energy_with_the_by_product_in_the_gas_eV": {"r²SCAN+rVV10": 0.67, "rev-vdW-DF2": 0.78, "optB88-vdW": 0.47, "HSE06-D3(BJ)": 0.56, "ωB97M-V": 0.51, "spread": "0.31 eV (46%)"}, "vibrations": "estimated", "notes_on_the_results": {"doubts": ["Its saddle wasn't followed down to the reactants and the products.", "The search drew one of the face's own O atoms 3.3 Å up, and the energies include that. No barrier to that was calculated.", "The search drew one of the face's own O atoms 3.5 Å up in the products, and the energies include that. No barrier to that was calculated.", "Other bonds changed too, or an inhibitor was pushed up, and the energies include that."]}}}}, "precursor_on_a_layer_with_one_molecule_missing": {"Ru(0001)": {"note": "These take the layer as given, though r²SCAN+rVV10 doesn't show it to stay at 150 or 250 or 350 °C.", "cell": "1.57 nm², with 164 atoms in the slab and its layer, 2×2 k-points and a cutoff of 540 eV", "whole_molecule": {"held_by": "no bond or hydrogen bond, going by distances", "shortest_distances_Å": {"its N to an inhibitor's H": 2.49}, "height_of_its_Hf_above_the_undisturbed_layer's_highest_heavy_atom_Å": 3.5, "bader_charge_of_the_bound_molecule_e": 0.01, "binding_energy_eV": {"r²SCAN+rVV10": -0.7, "rev-vdW-DF2": -0.59, "optB88-vdW": -0.86, "spread": "0.27 eV (39%)"}, "vibrations": "estimated", "desorption": {"log10_rate_constant_per_second": {"r²SCAN+rVV10": [12.1, "at once", "at once"], "rev-vdW-DF2": ["at once", "at once", "at once"], "optB88-vdW": [10.2, 13.1]}}}, "fastest_reaction_by_r²SCAN+rVV10_at_250_C": {"equation": "HfCp(NMe₂)₃ → C₁₁H₂₂HfN₃* + H*, by C–H scission", "doubts": ["Some of these results are doubtful; see the notes after them."], "sort": "scission of one of its C–H bonds", "lengths_at_its_top_Å": {"C–H, parting": 1.68}, "vibrations": "estimated", "log10_prefactor_per_second_at_250_C": 10.8, "notes_on_the_results": {"doubts": ["By r²SCAN+rVV10 at 250 °C its H could return within a second, so its rate holds only if that H is carried off.", "Its saddle wasn't followed down to the reactants and the products.", "The search moved inhibitors by up to 3.1 Å across the face, and the energies include that. No barrier to those moves was calculated, so the layer may block more than this shows."]}}, "other_reactions": [{"equation": "HfCp(NMe₂)₃ → Hf(C₅H₅)(NMe₂)₂* + NMe₂*", "doubts": ["Some of these results are doubtful; see the notes after them."], "notes_on_the_results": {"doubts": ["Its saddle wasn't followed down to the reactants and the products.", "Its product is a neutral HfC₁₁H₂₂N₂O with no bond to the face or the layer, which could desorb. That wasn't calculated, so its rate isn't that of anything's staying, and leaves out any escape before that product falls back.", "The search moved inhibitors by up to 2.7 Å across the face, and the energies include that. No barrier to those moves was calculated, so the layer may block more than this shows."]}}]}, "HfO₂": {"note": "These take the layer as given, though r²SCAN+rVV10 doesn't show it to stay at 150 or 250 or 350 °C.", "cell": "1.19 nm², with 141 atoms in the slab and its layer, 1×1 k-points and a cutoff of 540 eV", "not_searched": ["The clean face's reaction O–H* + HfCp(NMe₂)₃ → O–Hf(NMe₂)₃* + CpH wasn't searched here.", "The clean face's reaction HfCp(NMe₂)₃ → Hf(C₅H₅)(NMe₂)₂* + NMe₂* wasn't searched here."], "whole_molecule": {"held_by": "no bond or hydrogen bond, going by distances", "shortest_distances_Å": {"its H to an inhibitor's H": 2.16}, "height_of_its_Hf_above_the_undisturbed_layer's_highest_heavy_atom_Å": 0.7, "bader_charge_of_the_bound_molecule_e": 0.01, "binding_energy_eV": {"r²SCAN+rVV10": -0.93, "rev-vdW-DF2": -0.79, "optB88-vdW": -1.2, "HSE06-D3(BJ)": -1.01, "ωB97M-V": -1.08, "spread": "0.41 eV (44%)"}, "vibrations": "estimated", "desorption": {"log10_prefactor_per_second_at_250_C": 19.1, "log10_rate_constant_per_second": {"r²SCAN+rVV10": [9.4, 11.3, 12.5], "rev-vdW-DF2": [11.1, 12.6, "at once"], "optB88-vdW": [6.1, 8.6, 10.3], "HSE06-D3(BJ)": [8.4, 10.4, 11.8], "ωB97M-V": [7.6, 9.8, 11.3], "spread": [5.0, 4.0, null]}}}, "fastest_reaction_by_r²SCAN+rVV10_at_250_C": {"equation": "O–H* + HfCp(NMe₂)₃ → O–Hf(C₅H₅)(NMe₂)₂* + HNMe₂", "doubts": ["Some of these results are doubtful; see the notes after them."], "sort": "exchange of its NMe₂ with the face's O–H", "lengths_at_its_top_Å": {"O–H, parting": 1.63, "H–N, forming": 1.06, "Hf–O, forming": 2.7}, "desorption_barrier_of_the_by_product_eV": "The products lie under 0.1 eV higher apart than where the path ended, which may be a strained state.", "vibrations": "estimated", "log10_prefactor_per_second_at_250_C": 8.5, "notes_on_the_results": {"doubts": ["Other bonds changed too, or an inhibitor was pushed up, and the energies include that."]}}, "other_reactions": [{"doubts": ["Its way in between the inhibitors wasn't followed all the way from the gas, and may have a higher point.", "Some of these results are doubtful; see the notes after them."], "notes_on_the_results": {"doubts": ["Its top is a constrained structure, and no saddle.", "Its top is a structure with its bonds held at the far end of the learned potential's path, which was still rising there.", "A bond is held shorter in its top than in its product, which may raise that top.", "Other bonds changed too, or an inhibitor was pushed up, and the energies include that."]}}]}}, "comparison": {"about": "These are calculated steps on ideal slabs, and no forecast of whether or where a film grows, even where the methods agree. A rule that we built on such steps called 22 of 50 published cases of selective deposition rightly (44%), where always saying “no selectivity” gets 25. What follows comes from the same states as the rates above. The precursor's uptake is how often an empty site gains it for at least a second. Where the bound molecule stays that long, every collision is assumed to count, less any that a calculated saddle before that state turns back. Otherwise it's the collisions times the chance of its likeliest reaction that leaves its central atom there. It has a range where a product can fall back or carry that atom off, or where the whole molecule, if it ignored its neighbours, would fill most sites but leaves within a second, as the further step that uses that state up takes a second or no time. Where r²SCAN+rVV10 has a by-product leave within that second, its calculated exit is the further step, and gives no range. By our own criterion the inhibitor stays where a lone molecule takes the layer's form within 100 s at 100 Pa, and then can't return to the gas within a second. A form that loses an H to a metal, or an acidic one to a bare metallic nitride's N or a metal's adsorbed O (whose hop to the metal is assumed), stays instead unless it's over 0.2 eV uphill in free energy, with that H adsorbed or gone as H₂ at 0.1 Pa, and always where we lack the H's energy. The layer is then taken to be complete, unless heat removes one of its molecules, or takes one over the top of a scission on a metal (other than a β hydrogen's), within a second, which may only thin it, and the precursor then has no rate. Nor has it where a form that wouldn't last crosses such a top, or loses one of two fragments other than H, sooner than it returns to the gas. Otherwise, where no form stays the surface is taken to be clean, though a few molecules may still break there, and where only another form does, whose layer wasn't calculated, the precursor has no rate. A layer is full by our own cut-off on what a further molecule gains, and a missing molecule's site is as it was before the inhibitor came. Further bonds, cross-links and reactions of a molecule's leftover ligands are left out, and only a few sorts of loss were searched. A form that has given off a by-product is assumed not to return, though on a hydroxylated oxide it might, by taking a neighbouring OH's proton.", "the_inhibitor's_fate": {"Ru(0001)": {"r²SCAN+rVV10": ["thins or decomposes", "thins or decomposes", "thins or decomposes"], "rev-vdW-DF2": ["thins or decomposes", "thins or decomposes", "thins or decomposes"], "optB88-vdW": ["thins or decomposes", "thins or decomposes", "thins or decomposes"]}, "HfO₂": {"r²SCAN+rVV10": ["is thinned by heat", "is thinned by heat", "is thinned by heat"], "rev-vdW-DF2": ["is thinned by heat", "is thinned by heat", "is thinned by heat"], "optB88-vdW": ["is thinned by heat", "is thinned by heat", "is thinned by heat"], "HSE06-D3(BJ)": ["is thinned by heat", "is thinned by heat", "is thinned by heat"], "ωB97M-V": ["is thinned by heat", "is thinned by heat", "is thinned by heat"]}}, "log10_of_the_precursor's_uptake_on_Ru(0001)_over_that_on_HfO₂": {"without the inhibitor": {"r²SCAN+rVV10": [0.0, 0.0, 0.0], "rev-vdW-DF2": [0.0, 0.0, 0.3], "optB88-vdW": [0.0, 0.0, 0.0], "spread": [0.0, 0.0, 0.3]}}, "at_250_C": {"the inhibitor": "By r²SCAN+rVV10, on Ru(0001) the inhibitor thins or decomposes, and on HfO₂ it is thinned by heat. On Ru(0001) the layer's form lasts only if the H that it loses is carried off. On Ru(0001) heat removes a better-held molecule of the layer in about 10^-6 s (C₂H₅O* → C₂H₄O + H*, +1.3 eV). What that leaves can differ from the calculated gap. On Ru(0001) H₂O removes a better-held molecule of the layer in about 10^-3 s (C₂H₅O* + H₂O → EtOH + OH*, +0.4 eV), which may only thin it, as it's crowded. What that leaves can differ from the calculated gap. On HfO₂ heat removes a better-held molecule of the layer in about 10^-8 s (C₂H₅O* + H* → EtOH, +1.1 eV), but that uses up the acidic H, and so only thins it. What that leaves can differ from the calculated gap. On HfO₂ H₂O removes a better-held molecule of the layer in about 10^-5 s (C₂H₅O* + H₂O → EtOH + OH*, +0.2 eV). What that leaves can differ from the calculated gap.", "without the inhibitor": "By r²SCAN+rVV10, on Ru(0001) the precursor binds by 3.5 eV and stays, and is assumed to be taken up at every collision, which is an upper limit, as any barrier on its way in is left out. On HfO₂ the precursor is taken up by reacting (O–H* + HfCp(NMe₂)₃ → O–Hf(C₅H₅)(NMe₂)₂* + HNMe₂), at about 10^4 s⁻¹. Its calculated uptake is within tenfold on the two by all 3 methods. It's over 1 s⁻¹ on both by all 3 methods."}}, "run_times": {"about": "Measured hours of all the calculations that this pair draws on, most of which other records share. A card is a GPU.", "programs": ["dft", "dft", "PET-MAD-S 1.6.0", "dft-python", "simple-dftd3 1.7"], "r²SCAN+rVV10": {"core_hours": 2082.28, "card_hours": 0.13}, "rev-vdW-DF2": {"core_hours": 292.72}, "optB88-vdW": {"core_hours": 294.84}, "HSE06-D3(BJ)": {"core_hours": 15.79, "card_hours": 0.36}, "ωB97M-V": {"core_hours": 61.35, "card_hours": 0.74}, "searches, and other runs": {"core_hours": 1029.98, "card_hours": 0.46}}}